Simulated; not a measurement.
{"formula": "RbNpBr6", "space_group": "C2/m", "property": "band gap", "method": {"name": "HSE06, without phonons or spin–orbit coupling", "program": "dft", "known_error": "We have no test on such magnets, and in our tests on four magnetic dioxides of actinides HSE06 missed the measured gap by 0.3 eV on average."}, "notes": ["Whether the gap is direct is judged in the zone of the magnetic cell, which is twice as large as the crystal's primitive cell and folds its bands.", "Spin–orbit coupling, which is left out, splits a partly filled f shell, and may change this gap markedly.", "The remaining notes are on the crystal's structure and ground state.", "A partly filled 5f shell has several states in r²SCAN, and a calculation can end in one that is up to 0.1 eV per atom above the lowest, with another gap and another ranking of the magnetic orders.", "The ground state's moments on neptunium are the spins alone, without the orbital moments that spin–orbit coupling brings. The real moments on neptunium, and their order, may be quite different, or they may vanish.", "r²SCAN puts the filled 5f levels of neptunium too high and the empty ones too low, so the real gap may be much wider than r²SCAN's, as it was by 1.5 to 2 eV in our tests of three dioxides.", "r²SCAN+rVV10 can choose the wrong magnetic order, or give one to a crystal that really has none."], "caution": "The crystal's structure or ground state is in some doubt; see the notes after the results.", "structure": {"cell": {"a": 8.609, "b": 10.35, "c": 6.68, "beta": 105.29}, "sites": [["Rb", "2a", 0, 0, 0], ["Np", "2d", 0, 0.5, 0.5], ["Br", "4i", 0.2118, 0, 0.5814], ["Br", "8j", 0.1096, 0.3192, 0.7889]], "relaxed_in": "r²SCAN+rVV10", "starting_structure": "a calculated one from the Alexandria database"}, "values": {"band_gap_eV": 1.44, "gap_type": "indirect", "least_direct_gap_eV": 1.58, "band_gap_with_spin_orbit_eV": null}, "ground_state": {"method": "r²SCAN+rVV10", "program": "dft", "energy_above_hull_meV_per_atom": 48, "band_gap_eV": 0.66, "band_gap_with_spin_orbit_eV": 0.66, "magnetic_order": "antiferromagnetic"}, "notes_on_the_results": {"notes": ["HSE06 with spin–orbit coupling isn't set up here for magnets. The change that the coupling makes in r²SCAN+rVV10 would leave a gap of 1.44 eV, but what it does to this partly filled shell there needn't hold in HSE06.", "The remaining notes are on the crystal's structure and ground state.", "The crystal's structure is within 0.1 Å of space group R-3m.", "The crystal's strongest bonds, judged by their lengths, formed layers before its relaxation, and now form a three-dimensional network."]}, "run_times": {"this_property": ["HSE06 single point with band energies, 2 runs (16 atoms, 12 k-points, bands at 6 k-points, spin-polarised): 7.1 to 21 min each on 16 vCPUs.", "PBEsol+U single point, 2 runs (16 atoms, 6 k-points, spin-polarised): 16 s each on 4 vCPUs (Intel Xeon).", "PBEsol+U search for the lowest filling of the orbitals (16 atoms, 6 k-points, spin-polarised, light settings): 15 min on 4 vCPUs (Intel Xeon).", "Together these used 8.5 vCPU-hours."]}}